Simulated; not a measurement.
{"material": "A free film of polar orthorhombic (Pca2₁) Hf0.5Zr0.5O2 with (001) faces, 4 layers of cations thick, at its crystal's own lattice, with 1 × (OH⁻ added on the polarisation's positive face and H⁺ added on its negative one) in the cell", "series": ["A free film of polar orthorhombic (Pca2₁) Hf0.5Zr0.5O2 with (001) faces, at its crystal's own lattice, with 1 × (OH⁻ added on the polarisation's positive face and H⁺ added on its negative one) in the cell. What changes is the thickness.", "A free film of polar orthorhombic (Pca2₁) Hf0.5Zr0.5O2 with (001) faces, 4 layers of cations thick, at its crystal's own lattice. What changes is what cancels the polarisation's bound charge.", "A free film of a compound in the phase polar orthorhombic (Pca2₁) with (001) faces, 4 layers of cations thick, at its crystal's own lattice, with 1 × (OH⁻ added on the polarisation's positive face and H⁺ added on its negative one) in the cell. What changes is the compound."], "method": "Plane-wave PAW DFT in VASP 6.6.1, with static nuclei and a 600 eV cutoff, on a neutral periodic film of Zr4Hf4O17H2 with 14 Å of vacuum and a dipole correction. It was cut from the crystal's r²SCAN+rVV10 structure (indexed on a cell of 5.249, 5.038 and 5.061 Å at 90.0°, 90.0° and 90.0°), with a face of 5.038 × 5.249 Å at 90.0°. Hf and Zr fill alternate planes, which cross the film. Energies are on a 2×2 k-mesh that is shifted off Γ. Levels are on a 2×2 one with Γ, which can miss a band's edge, and so are HSE06's energies, as differences from r²SCAN+rVV10's. One-shot HSE06 is HSE06's energy and levels on r²SCAN+rVV10's orbitals, without self-consistency. There is no vibrational energy, substrate or electrode. The learned potential PET-MAD, with an electrostatic term of ours, relaxed 792 arrangements of a face on 1 cut of the crystal, with the inside held, and then 48 whole films. It also relaxed 2 starts made from the forms that like films take at another thickness or strain, in a smaller cell or in a like compound, or from its own with Hf and Zr exchanged. With steps from PET-MAD, r²SCAN+rVV10 relaxed 3 structures, and this is the lowest that keeps the phase. The others ended +0.07 and +0.08 eV from it. No larger cell was searched, and no other phase unless this film or a like one fell into it. Every atom was free, with no symmetry. The other functionals' values are single points on that structure and on its crystal's. By our own marks, a film keeps its phase if at most a twentieth of its middle layers' bonds break, as few are new, and as vectors they lie within 0.35 Å of the crystal's on average. A bond that moves by over 1.2 Å counts as broken.", "known_errors": ["We have no measured energy for this sort of ending.", "The crystals' ionisation energies in HSE06, one-shot or self-consistent, against 9 from photoemission on oxides and GaN: 7% off on average (our mark is 10%), and 3 are too large in size; the changes between them are 71% off (mark 50%), and 24 of 27 go the right way. This missed our marks.", "A search with twice the effort, from another seed, found a lower form, by over 0.02 J/m², in 3 of 34 films with an ending or moved ions that keep their phase. The largest gain was 0.09 J/m², or 8% of their mean surface energy.", "The records give the forms so found, but a film with no such start may have missed as much.", "With hydrogen on the faces, the levels depend on which of several nearly tied arrangements is lowest. In 33 of our first 94 watered films with several forms, those within 0.1 eV of each other differed by over 0.5 eV in the vacuum's step, and by up to 1.9 eV, or 30% of an ionisation energy.", "In PBEsol, Quantum ESPRESSO's energies for each area differ from VASP's by 1.1% on average, in 82 of our bare films.", "On average over the 306 of our bare Hf0.5Zr0.5O2 films that had both, one-shot HSE06 differs from self-consistent HSE06 by 0.2% in the energy for each area, +0.05 eV (+0.6%) in the ionisation energy and +0.13 eV (+2.4%) in the gap."], "doubts": ["Some of these results are doubtful; see the notes after them."], "thickness_at_the_crystal's_density_nm": 1.01, "r²SCAN+rVV10_phase": "Of the 42 bonds that its middle has as cut, it has broken 0, and it has made 0 new. As vectors they lie 0.16 Å from the crystal's. The coordination there is 6.7. So it keeps its phase.", "energies": {"about": "The film's energy over that of its crystal and the gases, for the area of its two faces, so it's their mean. The cell takes up 1 H2O, as free molecules at 0 K.", "surface_energy_J_per_m2": {"r²SCAN+rVV10": 1.456, "r²SCAN": 1.265, "PBEsol": 1.18, "LDA": 1.284, "one-shot HSE06": 1.195, "HSE06": 1.191, "spread_as_percent_of_the_main_value": 19}, "the_compound's_usual_phase": "monoclinic (P2₁/c)", "the_film's_energy_over_that_phase's_crystal_and_the_gases_meV_per_cation": {"r²SCAN+rVV10": 640.1, "r²SCAN": 577.4, "PBEsol": 542.9, "LDA": 573.8, "one-shot HSE06": 559.8, "HSE06": 558.6}, "its_own_crystal's_part_of_that_meV_per_cation": {"r²SCAN+rVV10": 39.3, "r²SCAN": 55.3, "PBEsol": 55.8, "LDA": 43.9, "one-shot HSE06": 66.7, "HSE06": 67.1}, "energy_of_the_change_from_the_bare_film_eV": {"for": "each pair of charges", "r²SCAN+rVV10": -1.111, "r²SCAN": -0.802, "PBEsol": -0.909, "LDA": -1.581, "one-shot HSE06": -0.541, "HSE06": -0.547, "methods_agree_on_the_sign": "yes"}}, "r²SCAN+rVV10_stress": {"about": "The film's stress beyond its crystal's, as the mean of its two faces. It's positive where a face would shrink, and x is along the cell's first axis.", "surface_stress_N_per_m": {"xx": 1.88, "yy": -0.67, "xy": -2.51}}, "r²SCAN+rVV10_polarisation": {"the_crystal's_bound_charge_by_formal_charges": "0.91 e on each face of the cell (55 μC/cm²), positive on the bottom", "opposite_charge_of_the_moved_ions_e": 1, "cations'_mean_shift_against_the_anions_along_x_y_and_the_normal_A": {"in_the_crystal": [0.0, 0.0, -0.289], "in_the_film's_middle": [-0.019, -0.006, -0.327]}, "about_that_shift": "The film's is the crystal's, plus the mean change in each middle cation's offset from the centre of the 8 anions that are its nearest in the unstrained crystal.", "that_shift_in_the_middle_along_the_crystal's_as_percent_of_it": 113}, "levels_eV": {"the_top's_vacuum_over_the_bottom's": {"r²SCAN+rVV10": -0.05, "r²SCAN": -0.05, "PBEsol": -0.09, "LDA": -0.1, "HSE06": -0.06}, "about_the_edges": "Against the vacuum beside each face. The film's own edges are its last filled and first empty levels, wherever in the film they lie. The crystal's edges are those of the bulk, placed by the mean potential at the middle layers' cations, so they leave out surface states and confinement.", "the_film's_own_edges": {"r²SCAN+rVV10": {"top": {"ionisation_energy": 6.34, "electron_affinity": 2.62}, "bottom": {"ionisation_energy": 6.4, "electron_affinity": 2.67}, "gap": 3.73}, "one-shot HSE06": {"top": {"ionisation_energy": 7.13, "electron_affinity": 2.13}, "bottom": {"ionisation_energy": 7.19, "electron_affinity": 2.19}, "gap": 5.0}, "HSE06": {"top": {"ionisation_energy": 7.09, "electron_affinity": 2.17}, "bottom": {"ionisation_energy": 7.15, "electron_affinity": 2.24}, "gap": 4.92}}, "the_crystal's_edges": {"r²SCAN+rVV10": {"top": {"ionisation_energy": 6.9, "electron_affinity": 2.31}, "bottom": {"ionisation_energy": 6.96, "electron_affinity": 2.37}, "gap": 4.58}, "one-shot HSE06": {"top": {"ionisation_energy": 7.65, "electron_affinity": 1.82}, "bottom": {"ionisation_energy": 7.71, "electron_affinity": 1.88}, "gap": 5.83}, "HSE06": {"top": {"ionisation_energy": 7.61, "electron_affinity": 1.88}, "bottom": {"ionisation_energy": 7.67, "electron_affinity": 1.95}, "gap": 5.73}}}, "r²SCAN+rVV10_structure": {"about": "Coordinations are Hoppe's effective ones, with their weighted bond lengths. An anion's charge is Bader's, with its hydrogens'. A face's anions are those down to 1.2 Å under its outer layer of cations.", "space_group_within_0.05_A": "P1", "its_cut_leaves_two_like_faces": false, "the_crystal": {"coordination": 6.8, "bond_A": 2.139, "bader_charge_e": 2.67, "anions": ["4 O on 3 cations at 2.11 Å, -1.33 e", "4 O on 4 cations at 2.18 Å, -1.34 e"]}, "layers_of_cations_from_the_top": {"coordination": [5.7, 6.6, 6.8, 5.5], "bond_A": [2.1, 2.138, 2.142, 2.085], "bader_charge_e": [2.62, 2.67, 2.67, 2.63]}, "spacings_between_them_A": [2.487, 2.532, 2.426], "their_changes_from_the_crystal's_percent": [-1.7, 0.1, -4.1], "each_face's_anions_and_any_foreign_ones_inside": {"top": ["1 O on 2 cations at 2.01 Å, -1.24 e", "2 O on 3 cations at 2.16 Å, -1.35 e", "1 OH on 2 cations at 2.19 Å, -0.68 e"], "bottom": ["2 O on 2 cations at 2.00 Å, -1.29 e", "1 O on 4 cations at 2.21 Å, -1.36 e", "1 OH on 2 cations at 2.24 Å, -0.71 e"]}, "cell_A": [[5.038, 0.0, 0.0], [-0.002, 5.249, 0.0], [0.0, 0.0, 24.8]], "fractional_positions": {"H": "0.4617 0.8886 0.7178; 0.7174 0.9045 0.2822", "O": "0.5407 0.7795 0.6909; 0.4877 0.2677 0.6846; 0.9410 0.3634 0.6150; 0.0752 0.8679 0.6147; 0.5498 0.7336 0.5882; 0.4670 0.2350 0.5831; 0.9223 0.1191 0.5128; 0.0894 0.6194 0.5113; 0.5475 0.7609 0.4875; 0.4604 0.2564 0.4825; 0.9179 0.3767 0.4156; 0.0988 0.8903 0.4150; 0.5675 0.7402 0.3874; 0.4775 0.2339 0.3760; 0.1302 0.5969 0.3291; 0.9422 0.1307 0.3102; 0.5737 0.7781 0.2857", "Zr": "0.3014 0.5116 0.6388; 0.7440 0.4668 0.5354; 0.2796 0.5308 0.4331; 0.7712 0.4703 0.3364", "Hf": "0.7131 0.0373 0.6354; 0.2606 0.9559 0.5382; 0.7339 0.0300 0.4364; 0.2636 0.9465 0.3374"}}, "notes_on_the_results": {"doubts": ["The bare film leaves this phase, so the energy of the change from it includes that, and is only rough. "]}, "run_times": ["a crystal's r²SCAN+rVV10 relaxation in VASP, with steps from PET-MAD, 6 runs (12 to 24 atoms): 219 to 776 s each on 16 vCPUs (AMD EPYC, Intel Xeon).", "a search of the faces with the learned potential PET-MAD, 5 runs (24 to 27 atoms): 175 to 533 s each on 16 vCPUs (AMD EPYC, Intel Xeon).", "a film's r²SCAN+rVV10 relaxation in VASP, with steps from PET-MAD, 11 runs (24 to 27 atoms): 247 to 2,209 s each on 16 vCPUs (AMD EPYC, Intel Xeon).", "relaxations with the learned potential PET-MAD, 4 runs (24 to 27 atoms): 23 to 41 s each on 8 vCPUs (AMD EPYC, Intel Xeon).", "a film's single points in VASP, in r²SCAN+rVV10, r²SCAN, PBEsol and the LDA, with Bader's charges by critic2, 2 runs (24 to 27 atoms): 249 to 298 s each on 16 vCPUs (AMD EPYC, Intel Xeon).", "a film's one-shot HSE06 single point in VASP, after one in r²SCAN+rVV10, 2 runs (24 to 27 atoms): 152 to 163 s each on 16 vCPUs (AMD EPYC).", "a film's HSE06 single point in VASP, after one in r²SCAN+rVV10, 2 runs (24 to 27 atoms): 1,232 to 1,801 s each on 16 vCPUs (AMD EPYC, Intel Xeon).", "a crystal's single points in VASP, in r²SCAN+rVV10, r²SCAN, PBEsol and the LDA, with Bader's charges by critic2 (12 atoms): 192 s on 8 vCPUs (AMD EPYC).", "a crystal's one-shot HSE06 single point in VASP, after one in r²SCAN+rVV10, 3 runs (12 atoms): 125 to 210 s each on 8 vCPUs (AMD EPYC).", "a crystal's HSE06 single point in VASP, after one in r²SCAN+rVV10 (12 atoms): 576 s on 16 vCPUs (Intel Xeon).", "a crystal's single points in VASP, in r²SCAN+rVV10, r²SCAN, PBEsol and the LDA, with Bader's charges by critic2, 2 runs (12 atoms): 215 to 322 s each on 16 vCPUs (AMD EPYC).", "a crystal's HSE06 single point in VASP, after one in r²SCAN+rVV10, 2 runs (12 atoms): 929 to 1,308 s each on 32 vCPUs (AMD EPYC).", "a molecule's r²SCAN+rVV10 relaxation in VASP, and its single points in the other functionals (3 atoms): 457 s on 16 vCPUs (AMD EPYC)."]}